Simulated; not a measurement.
{"formula": "Sc4RhAu3", "space_group": "Pmmm", "property": "plasma frequency and Fermi velocity", "method": {"name": "r²SCAN", "program": "The DFT code and BoltzTraP2 26.3.1", "known_error": "In our tests on 28 metals, its plasma frequencies missed the measured ones by 13% in the median and were mostly too high, most of all in the magnets Fe and FeSn, at 1.7 and 2.6 times the measured."}, "notes": ["BoltzTraP2 interpolated the bands from 4200 irreducible k-points. The sums over the Fermi surface are at 300 K, without spin–orbit coupling. The plasma frequency is Drude's, unscreened. All electrons are taken to have one mean free path λ, which isn't calculated. Correlations that make electrons heavier are left out."], "structure": {"cell": {"a": 3.344, "b": 4.744, "c": 9.431}, "sites": [["Sc", "1a", 0, 0, 0], ["Sc", "1c", 0, 0, 0.5], ["Sc", "2r", 0, 0.5, 0.2379], ["Rh", "1f", 0.5, 0.5, 0], ["Au", "1h", 0.5, 0.5, 0.5], ["Au", "2s", 0.5, 0, 0.2466]], "relaxed_in": "r²SCAN", "starting_structure": "a calculated one from the Alexandria database"}, "values": {"plasma_frequency_eV": 5.37, "rms_fermi_velocity_1e5_m_per_s": 5.68, "resistivity_times_mean_free_path_1e-16_ohm_m2": 10.1, "lowest_plasma_frequency_eV": 5.05, "highest_plasma_frequency_eV": 5.89, "resistivity_times_mean_free_path_along_best_axis_1e-16_ohm_m2": 8.9, "resistivity_times_mean_free_path_along_worst_axis_1e-16_ohm_m2": 10.9}, "ground_state": {"method": "r²SCAN", "program": "dft", "energy_above_hull_meV_per_atom": 29, "magnetic_order": "none"}, "notes_on_the_results": {"notes": ["The plasma frequency is 5.89 eV along a, 5.13 along b and 5.05 along c, with a root mean square of 5.37. On their own k-mesh, these sums have 0.64 states per eV and atom at the Fermi level.", "The resistivity times λ is 8.90 × 10⁻¹⁶ Ω m² along a, 10.9 along c and 10.9 along b, with a harmonic mean of 10.1."]}, "run_times": {"this_property": ["r²SCAN single point with band energies (8 atoms, 288 k-points, bands at 107 k-points): 21 s on 4 vCPUs (AMD EPYC).", "r²SCAN single point with band energies, 11 runs (8 atoms, 288 k-points): from 10 s (bands at 231 k-points) to 23 s (bands at 1,400 k-points) on 16 vCPUs (AMD EPYC), summing to 2.8 min.", "BoltzTraP2, band interpolation and Boltzmann transport, 4 runs (8 atoms, 7 bands): from 6 s (107 irreducible k-points) to 19 s (1,574 irreducible k-points) on 4 vCPUs (AMD EPYC), summing to 38 s.", "BoltzTraP2, band interpolation and Boltzmann transport (8 atoms, 7 bands, 4,200 irreducible k-points): 60 s on 32 vCPUs (AMD EPYC).", "Together these used 80 vCPU-minutes."]}}